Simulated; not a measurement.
{"formula": "InPF6", "space_group": "R-3m", "property": "elastic stiffness", "method": {"name": "r²SCAN, from the stresses under strains of about 1% with the atoms relaxed, at 0 K", "program": "dft", "known_error": "In our tests of r²SCAN on semiconductors and insulators without moments, the bulk modulus was typically 6% from the measured one (167 crystals), and the shear modulus 4%, mostly too high (57)."}, "notes": ["The constants are the independent ones, in Voigt's notation, with x along a and y in the plane of a and b.", "The first three moduli are a polycrystal's, as Hill's means of Reuss's and Voigt's bounds, and they give the sound speeds and the Debye temperature. The hydrostatic bulk modulus is a single crystal's, in the limit of zero pressure. The minimum conductivity is Cahill's estimate of what vibrations alone would carry in the same solid fully disordered, at high temperature, and isn't the crystal's.", "An elastically stable crystal can still have unstable vibrations.", "The remaining notes are on the crystal's structure and ground state.", "The gap of a halide in r²SCAN is typically 25 to 35% too narrow, by our tests."], "values": {"bulk_modulus_GPa": 17.5, "shear_modulus_GPa": 6.4, "young_modulus_GPa": 17.1, "poisson_ratio": 0.34, "elastically_stable": true, "elastic_constants_GPa": {"C11": 27.3, "C12": 12.3, "C13": 11.9, "C33": 30.4, "C44": 6.1, "C14": -3.3}, "density_g_per_cm3": 3.59, "hydrostatic_bulk_modulus_GPa": 17.5, "bulk_modulus_bounds_GPa": [17.5, 17.5], "shear_modulus_bounds_GPa": [5.6, 7.2], "universal_anisotropy_index": 1.5, "bulk_over_shear_modulus": 2.74, "young_moduli_along_x_y_z_GPa": [16.6, 16.6, 23.2], "linear_compressibilities_along_x_y_z_per_TPa": [20.1, 20.1, 17.2], "longitudinal_sound_speed_km_per_s": 2.69, "transverse_sound_speed_km_per_s": 1.33, "mean_sound_speed_km_per_s": 1.5, "debye_temperature_K": 181, "minimum_lattice_thermal_conductivity_W_per_m_K": 0.49}, "structure": {"cell": {"a": 5.368, "c": 14.434}, "sites": [["In", "3a", 0, 0, 0], ["P", "3b", 0, 0, 0.5], ["F", "18h", 0.1422, 0.8578, 0.4353]], "relaxed_in": "r²SCAN", "starting_structure": "a calculated one, made by putting other elements into a structure from the Materials Project or the Crystallography Open Database and relaxing it with the learned potential PET-OMat"}, "ground_state": {"method": "r²SCAN", "program": "dft", "energy_above_hull_meV_per_atom": 34, "magnetic_order": "none"}, "run_times": {"this_property": ["r²SCAN relaxation in a fixed cell for the elastic constants, 2 runs (8 atoms, 196 k-points): 10 s (4 steps) and 15 s (3 steps) on 4 vCPUs.", "r²SCAN relaxation in a fixed cell for the elastic constants, 3 runs (8 atoms, 196 k-points): from 6 s (3 steps) to 7 s (6 steps) on 16 vCPUs, summing to 19 s.", "Together these used 6.7 vCPU-minutes."]}}